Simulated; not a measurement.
{"series": "CCCO* → C2* + CO*, on the clean faces of conductors", "what_changes": "the face", "about": "These values are gathered from the members' own records, and the series may have further members that aren't given here. A pair of members is compared in the methods that have both. The methods disagree on it if two put it in opposite orders, each by more than any stated margin, and it's otherwise too close to tell if one is within that margin. Signs are counted likewise. A percentage is null where the mean size is within the margin. Agreement between methods doesn't show that they're right.", "quantities": [{"quantity": "the reaction's energy, in eV", "methods_and_checks": ["Plane-wave PAW DFT. rev-vdW-DF2 made the structures and vibrations, from starts that learned potentials proposed, and r²SCAN+rVV10, optB88-vdW and RPBE are single points on those structures. optB88-vdW is close kin to rev-vdW-DF2, so their agreement shows little, and RPBE has no dispersion, so it binds large fragments too weakly. A star marks what is adsorbed. Each fragment is alone in its cell on a clean face, where a film that grows is crowded and rough. Energies are electronic, with no zero-point energy unless they say so. Against 9 binding energies of H, O and small molecules on Ru, Rh and Ir, derived from measurements, the mean absolute error was 0.33 eV (29% of the mean size) in rev-vdW-DF2, 0.49 (43%) in r²SCAN+rVV10, 0.33 (29%) in optB88-vdW and 0.29 (25%) in RPBE. In rev-vdW-DF2, all of them were too strong. RPBE's error is mostly that of NH₃ and two alkanes, which it binds too weakly or not at all. In rev-vdW-DF2, 7 differences between them of over 0.2 eV (0.61 on average) were 25% off, and 100% had the right sign. So rev-vdW-DF2 missed our pass mark (0.2 eV and 25%, with differences under 50% off and 85% right in sign). Trends between faces are barely tested. No measured case had a halogen, a precursor or a large ligand, or was on Mo or a compound. No measured case had B, Si, P, a bare cluster or a C–C scission, and the error in an energy of formation grows with each atom."], "members": [{"member": "Rh(100)", "rev-vdW-DF2": -0.39, "r²SCAN+rVV10": -0.52, "optB88-vdW": -0.42, "RPBE": -0.35}, {"member": "Rh(211)", "rev-vdW-DF2": -0.76, "r²SCAN+rVV10": -0.89, "optB88-vdW": -0.75, "RPBE": -0.67}, {"member": "Ru(10-15)", "rev-vdW-DF2": -1.02, "r²SCAN+rVV10": -1.21, "optB88-vdW": -0.93, "RPBE": -0.62}], "agreement": {"margin": 0.05, "all methods but RPBE": {"on_each_member's_sign": {"agree": 3, "disagree": 0}, "on_each_pair's_order": {"agree": 3, "disagree": 0}}, "all methods": {"on_each_member's_sign": {"agree": 3, "disagree": 0}, "on_each_pair's_order": {"agree": 2, "disagree": 0, "too_close_to_tell": 1}}, "r²SCAN+rVV10 against rev-vdW-DF2": {"on_each_member's_sign": {"agree": 3, "disagree": 0}, "on_each_pair's_order": {"agree": 3, "disagree": 0}, "mean_difference": -0.15, "mean_absolute_difference_as_percent_of_the_mean_size": 20.7, "mean_absolute_difference_in_changes_between_members_as_percent_of_their_mean_size": 9.5}, "optB88-vdW against rev-vdW-DF2": {"on_each_member's_sign": {"agree": 3, "disagree": 0}, "on_each_pair's_order": {"agree": 3, "disagree": 0}, "mean_difference": 0.0233, "mean_absolute_difference_as_percent_of_the_mean_size": 6.0, "mean_absolute_difference_in_changes_between_members_as_percent_of_their_mean_size": 19.0}, "RPBE against rev-vdW-DF2": {"on_each_member's_sign": {"agree": 3, "disagree": 0}, "on_each_pair's_order": {"agree": 2, "disagree": 0, "too_close_to_tell": 1}, "mean_difference": 0.177, "mean_absolute_difference_as_percent_of_the_mean_size": 24.4, "mean_absolute_difference_in_changes_between_members_as_percent_of_their_mean_size": 57.1}}}, {"quantity": "the barrier, as the rise from the reactants to the highest of them, the top and the products, in eV", "methods_and_checks": ["Plane-wave PAW DFT. rev-vdW-DF2 made the structures and vibrations, from starts that learned potentials proposed, and r²SCAN+rVV10, optB88-vdW and RPBE are single points on those structures. optB88-vdW is close kin to rev-vdW-DF2, so their agreement shows little, and RPBE has no dispersion, so it binds large fragments too weakly. A star marks what is adsorbed. Each fragment is alone in its cell on a clean face, where a film that grows is crowded and rough. Energies are electronic, with no zero-point energy unless they say so. Against 15 barriers of small molecules on Ru, Rh, Ir and NiAl, derived from measurements (three are those of functionals that match molecular beams, one of them RPBE), the mean absolute error was 0.41 eV (46% of the mean size) in rev-vdW-DF2, 0.50 (55%) in r²SCAN+rVV10, 0.35 (39%) in optB88-vdW and 0.16 (18%) in RPBE. On average rev-vdW-DF2 put the 7 from the gas 0.56 eV (77%) too low, the 5 splittings on the surface 0.29 eV (31%) too low and the 3 recombinations 0.28 eV (22%) too high. In rev-vdW-DF2, 29 differences between them of over 0.2 eV (0.87 on average) were 58% off, and 86% had the right sign. So rev-vdW-DF2 missed our pass mark (0.2 eV and 25%, with differences under 50% off and 85% right in sign). RPBE met it. Trends between faces are barely tested. No measured case had a halogen, a precursor or a large ligand, or was on Mo or a silicide. No measured case had B, Si, P, a bare cluster or a C–C scission, and the error in an energy of formation grows with each atom."], "members": [{"member": "Rh(100)", "rev-vdW-DF2": 0.63, "r²SCAN+rVV10": 0.61, "optB88-vdW": 0.6, "RPBE": 0.63}, {"member": "Rh(211)", "rev-vdW-DF2": 0.51, "r²SCAN+rVV10": 0.49, "optB88-vdW": 0.51, "RPBE": 0.52}, {"member": "Ru(10-15)", "rev-vdW-DF2": 0.24, "r²SCAN+rVV10": 0.22, "optB88-vdW": 0.25, "RPBE": 0.25}], "agreement": {"margin": 0.05, "all methods but RPBE": {"on_each_member's_sign": {"agree": 3, "disagree": 0}, "on_each_pair's_order": {"agree": 3, "disagree": 0}}, "all methods": {"on_each_member's_sign": {"agree": 3, "disagree": 0}, "on_each_pair's_order": {"agree": 3, "disagree": 0}}, "r²SCAN+rVV10 against rev-vdW-DF2": {"on_each_member's_sign": {"agree": 3, "disagree": 0}, "on_each_pair's_order": {"agree": 3, "disagree": 0}, "mean_difference": -0.02, "mean_absolute_difference_as_percent_of_the_mean_size": 4.3, "mean_absolute_difference_in_changes_between_members_as_percent_of_their_mean_size": 0.0}, "optB88-vdW against rev-vdW-DF2": {"on_each_member's_sign": {"agree": 3, "disagree": 0}, "on_each_pair's_order": {"agree": 3, "disagree": 0}, "mean_difference": -0.00667, "mean_absolute_difference_as_percent_of_the_mean_size": 2.9, "mean_absolute_difference_in_changes_between_members_as_percent_of_their_mean_size": 10.3}, "RPBE against rev-vdW-DF2": {"on_each_member's_sign": {"agree": 3, "disagree": 0}, "on_each_pair's_order": {"agree": 3, "disagree": 0}, "mean_difference": 0.00667, "mean_absolute_difference_as_percent_of_the_mean_size": 1.4, "mean_absolute_difference_in_changes_between_members_as_percent_of_their_mean_size": 2.6}}}]}